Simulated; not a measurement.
{"formula": "Zr6ON5", "space_group": "C2/m", "property": "Bader charges", "method": {"name": "r²SCAN, with Bader's analysis of the density", "program": "our DFT code", "known_error": "In our tests on over 100 crystals, our DFT code's and VASP's mean charges of an element differed by 0.01 e in the median, and by about 0.3 e at most, in perchlorates, where our DFT code's match a calculation with all the electrons."}, "notes": ["Sites are numbered by element in the order of the structure's list, and are given only where an element's atoms differ by 0.05 e or more.", "A Bader charge is not an oxidation state: in a salt it's usually smaller, and in an alloy it also counts how the atoms share the space.", "Our own script averages the atoms' charges, and gives any maximum of the density on a bond between two like atoms of a non-metal or metalloid to those atoms.", "Electrons between the atoms, as in an electride, count as an atom's unless the density has a maximum there."], "values": {"mean_charges_e": {"Zr": 1.92, "O": -1.53, "N": -2.0}, "charges_of_unlike_sites_e": {"Zr1": 1.97, "Zr2": 1.9}, "mean_basin_volumes_Å3": {"Zr": 11.8, "O": 11.9, "N": 12.5}}, "structure": {"cell": {"a": 5.622, "b": 9.742, "c": 5.618, "beta": 109.52}, "sites": [["Zr", "4i", 0.258, 0, 0.7385], ["Zr", "8j", 0.2423, 0.3276, 0.7437], ["O", "2a", 0, 0, 0], ["N", "2d", 0, 0.5, 0.5], ["N", "4g", 0, 0.3348, 0], ["N", "4h", 0, 0.1641, 0.5]], "relaxed_in": "r²SCAN", "starting_structure": "a calculated one from the Alexandria database"}, "ground_state": {"method": "r²SCAN", "program": "our DFT code", "energy_above_hull_meV_per_atom": 53, "magnetic_order": "none"}, "run_times": {"this_property": ["Our DFT code, r²SCAN single point with Bader charges (12 atoms, 600 k-points): 12 s on 16 vCPUs (AMD EPYC)."]}}